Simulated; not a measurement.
{"material": "amorphous In₇₈Ga₂₂ oxide", "nominal_atomic_percent": {"Ga": 8.8, "In": 31.2, "O": 60.0}, "how_its_cells_were_made": "The learned potential PET-MAD-S 1.6 cooled 6 melts of about 100 atoms (starting temperature 3300 to 4200 K) at 72 to 680 K/ps, with its pressure corrected to DFT's, to 45% of their starting temperature, and then to 300 K in a few ps. VASP, in r²SCAN+rVV10 without spin, then relaxed each glass's atoms and volume at 0 K. Springs kept the hot anions from pairing. So fast a quench leaves more disorder than a real glass has, and the composition may really crystallise or unmix.", "cells": 6, "density": {"method": "The volume that VASP's r²SCAN+rVV10 gave after the learned potential's quench.", "known_error": "It was 4% from the measured density (root mean square) in 45 oxide glasses and dense films.", "g_per_cm3": 6.58}, "thermal_conductivity": {"method": "Calculated by the harmonic theory of Allen and Feldman, in r²SCAN+rVV10 without spin, by our plane-wave PAW DFT code. That relaxed each cell's atoms again at its volume, to 0.003 eV/Å, and found its force constants by perturbation theory, at 500 eV and Γ. They were interpolated to 4×4×4 wavevectors, with the long-ranged forces of the Born charges. A mode's diffusivity sums its couplings to the others by the heat flux, and we gave that sum's delta function a Gaussian's standard deviation of 0.99 to 1 meV, which is four spacings of the lower half of the modes. The modes have Bose–Einstein statistics, and the structure is frozen at every temperature. Anharmonicity, the long free paths of sound waves, any electrons' heat and a film's interfaces are left out.", "known_error": "It usually reads low, and it failed its check on films. For about 55 bulk oxide glasses at room temperature, it gave a median 0.8 of the measured value, and 0.65 to 1.1 for eight in ten. About a quarter of those were measured as diffusivities, which we multiplied by our own heat capacities. For 19 oxide and nitride films the median was 0.8 too, but that range was 0.5 to 1.6, and it predicted the changes between one laboratory's films no better than assuming none. In–Zn and In–Ga–Zn oxides read 0.45 to 0.75, and no oxide of Hf or Zr could be checked. Other temperatures are nearly unchecked, and the cold values can be much lower still, as Si₃N₄'s was at 100 K.", "numerical_tests": "In tests on three to fourteen oxide cells each, other k-points, a higher cutoff or HSE06 moved the value at 300 K by under 2%. Twice the atoms moved Al₂O₃'s by 2%, and SiO₂'s by −1 ± 8%. VASP's force constants, with our own sum, agreed within 3% in two cells.", "at_300_k_w_per_m_k": 0.792, "its_standard_error_over_the_cells": 0.02, "by_cell_at_300_k_w_per_m_k": {"1": 0.73, "2": 0.8, "3": 0.82, "4": 0.729, "5": 0.803, "6": 0.871}, "thermal_diffusivity_at_300_k_mm2_per_s": 0.316, "by_temperature_w_per_m_k": {"100 K": 0.448, "150 K": 0.587, "200 K": 0.682, "250 K": 0.747, "300 K": 0.792, "400 K": 0.846, "500 K": 0.875, "600 K": 0.892}}, "minimum_thermal_conductivity": {"method": "Cahill and Pohl's formula, for comparison, with the speeds of sound from Voigt's averages of VASP's r²SCAN+rVV10 elastic constants. For those a learned potential proposed how the ions follow a strain.", "known_error": "For about 75 oxides and nitrides, the value at 300 K was a median 1.0 times the measured one, and 0.7 to 1.6 for eight in ten. Such cells' Young's moduli average about a fifth under the measured ones, so the speeds are probably a tenth low.", "longitudinal_and_transverse_speeds_km_per_s": [4.88, 2.48], "at_300_k_w_per_m_k": 0.89, "at_high_temperature_w_per_m_k": 0.99}, "thermodynamics": {"method": "Our harmonic sums over the same r²SCAN+rVV10 modes of our DFT code, at constant volume.", "known_error": "They weren't checked against measurements. They leave out anharmonicity, expansion, the glass transition and the configurational entropy.", "heat_capacity_j_per_g_k": {"100 K": 0.171, "150 K": 0.248, "200 K": 0.307, "250 K": 0.35, "300 K": 0.38, "400 K": 0.418, "500 K": 0.439, "600 K": 0.452}, "vibrational_entropy_at_300_k_j_per_k_and_mole_of_atoms": 21.9, "zero_point_energy_mev_per_atom": 62.0}, "vibrations": {"method": "Our sums over the same harmonic r²SCAN+rVV10 modes and Allen–Feldman diffusivities of our DFT code, with the cells pooled. A participation ratio is 1 where all atoms share a mode's energy equally.", "known_error": "They weren't checked against measurements. In four cells of various glasses, VASP's wavenumbers agreed within about 5 cm⁻¹ (root mean square). So small a cell describes the lowest band poorly, and overstates a localised mode's participation ratio.", "columns": ["per cent of the modes", "their mean diffusivity in mm²/s", "per cent of the conductivity at 300 K", "their mean participation ratio at Γ", "per cent of the infrared intensity at Γ, by the Born charges of every cell"], "by_wavenumber_per_cm": {"0 to 50": [2.0, 0.818, 6.7, 0.19, 0.4], "50 to 100": [9.4, 0.483, 18.0, 0.27, 1.4], "100 to 150": [12.0, 0.408, 19.2, 0.32, 2.4], "150 to 200": [9.9, 0.374, 14.0, 0.36, 4.7], "200 to 250": [8.9, 0.261, 8.5, 0.37, 5.7], "250 to 300": [7.0, 0.196, 4.8, 0.33, 8.8], "300 to 350": [6.7, 0.213, 4.7, 0.3, 9.8], "350 to 400": [6.4, 0.242, 4.8, 0.27, 16.1], "400 to 450": [6.5, 0.274, 5.1, 0.27, 16.2], "450 to 500": [6.6, 0.271, 4.8, 0.27, 11.8], "500 to 550": [6.4, 0.253, 3.9, 0.25, 8.2], "550 to 600": [6.0, 0.212, 2.8, 0.22, 4.8], "600 to 650": [5.0, 0.162, 1.6, 0.16, 4.2], "650 to 700": [3.9, 0.104, 0.7, 0.1, 3.2], "700 to 750": [2.4, 0.06, 0.2, 0.05, 1.7], "750 to 800": [0.8, 0.024, 0.0, 0.03, 0.7], "800 to 850": [0.1, 0.001, 0.0, 0.02, 0.0]}}, "dielectric_response": {"method": "Perturbation theory in r²SCAN+rVV10 by our DFT code, on a shifted 2×2×2 mesh, with the ions' part from the harmonic modes at Γ. One soft mode can dominate that part in a cell, so these are medians over every cell.", "known_error": "These weren't themselves checked against measurements. In 356 oxide cells both constants were a median 2% above those of a method in VASP, whose static constant erred by about 25% against measured oxides. That one was 1.6 to 1.8 times too high for five of nine films with much La or Zr, and only 0.4 to 0.6 of the four highest measured constants, those of Nb₂O₅, SrTa₂O₆, LaLuO₃ and a bismuth borate.", "electronic_dielectric_constant": 4.35, "static_dielectric_constant": 16.3, "mean_born_charges_e": {"Ga": 2.97, "In": 3.25, "O": -2.13}}, "notes_on_the_results": {"remarks": ["2 of the 6 melts showed Bragg peaks at first, and ended amorphous only when cooled again, faster."]}, "run_times": ["r²SCAN+rVV10 relaxation, perturbation theory with a field and Allen–Feldman sums in our DFT code, 6 runs (100 atoms): 635 to 784 s each on 16 vCPUs (AMD EPYC)."]}